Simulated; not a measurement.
{"formula": "La2CuZn4Ga3", "space_group": "P-4m2", "property": "electric field gradients and quadrupole couplings", "method": {"name": "r²SCAN", "program": "dft", "known_error": "In our tests on 74 crystals, 83 quadrupole couplings of various elements lay typically 10% from the measured ones, and within 25% four times in five, though small ones can be far off."}, "notes": ["The gradients are for atoms at rest. Vzz is the tensor's principal value of largest size. A coupling is the size of eQVzz/h, for the isotope's tabulated quadrupole moment Q (Stone, IAEA, INDC(NDS)-0833, 2021). A site's number counts its element's sites in the structure's order."], "structure": {"cell": {"a": 4.298, "c": 10.372}, "sites": [["La", "2g", 0, 0.5, 0.2473], ["Cu", "1a", 0, 0, 0], ["Zn", "1c", 0.5, 0.5, 0.5], ["Zn", "1d", 0, 0, 0.5], ["Zn", "2g", 0, 0.5, 0.8758], ["Ga", "1b", 0.5, 0.5, 0], ["Ga", "2g", 0, 0.5, 0.6358]], "relaxed_in": "r²SCAN", "starting_structure": "a calculated one from the Alexandria database"}, "values": {"sites": {"La": {"Vzz_1e21_V_per_m2": 6.0, "asymmetry": 0.5, "isotope": "139La", "quadrupole_coupling_size_MHz": 29.9, "highest_NQR_line_MHz": 6.23}, "Cu": {"Vzz_1e21_V_per_m2": -0.37, "asymmetry": 0.0, "Vzz_axis": "along c", "isotope": "63Cu", "quadrupole_coupling_size_MHz": 1.95, "highest_NQR_line_MHz": 0.973}, "Zn1": {"Vzz_1e21_V_per_m2": -3.58, "asymmetry": 0.0, "isotope": "67Zn", "quadrupole_coupling_size_MHz": 10.6, "highest_NQR_line_MHz": 3.17}, "Zn2": {"Vzz_1e21_V_per_m2": -2.79, "asymmetry": 0.0, "isotope": "67Zn", "quadrupole_coupling_size_MHz": 8.24, "highest_NQR_line_MHz": 2.47}, "Zn3": {"Vzz_1e21_V_per_m2": -0.86, "asymmetry": 0.12, "isotope": "67Zn", "quadrupole_coupling_size_MHz": 2.55, "highest_NQR_line_MHz": 0.762}, "Ga1": {"Vzz_1e21_V_per_m2": -4.85, "asymmetry": 0.0, "isotope": "69Ga", "quadrupole_coupling_size_MHz": 20.1, "highest_NQR_line_MHz": 10.0}, "Ga2": {"Vzz_1e21_V_per_m2": 1.65, "asymmetry": 0.16, "isotope": "69Ga", "quadrupole_coupling_size_MHz": 6.83, "highest_NQR_line_MHz": 3.43}}}, "ground_state": {"method": "r²SCAN", "program": "dft", "energy_above_hull_meV_per_atom": 32, "magnetic_order": "none"}, "notes_on_the_results": {"notes": ["By Löwdin's projections, Cu's d orbitals hold 9.76 electrons, and dxy + dx²−y² − (dxz + dyz)/2 − dz² is +0.01, with z along the axis of Vzz. These counts move charge from anions to cations, so they compare only between sites with like neighbours, and to about 0.03 electron. A positive imbalance makes Vzz more positive, but uneven p orbitals, which aren't counted, often outweigh it.", "At La, Zn1, Zn2, Zn3, Ga1 and Ga2, a coarser mesh of k-points may change the gradient by up to a quarter, or by 0.04 × 10²¹ V/m² where it is small."]}, "run_times": {"this_property": ["r²SCAN single point with electric field gradients (10 atoms, 2,048 k-points): 39 s on 16 vCPUs (AMD EPYC).", "r²SCAN single point with electric field gradients (10 atoms, 968 k-points): 58 s on 4 vCPUs (AMD EPYC).", "r²SCAN single point (10 atoms, 486 k-points): 51 s on 4 vCPUs (AMD EPYC).", "Together these used 18 vCPU-minutes."]}}